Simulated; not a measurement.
{"formula": "LaZnIn", "space_group": "P6_3/mmc", "property": "magnetic ground state among collinear orders", "method": {"name": "r²SCAN", "program": "dft", "known_error": "On metals with no moment on V to Ni or in an f shell in our tests, it told rightly whether a magnet has a net moment or is an antiferromagnet in 4 of 7, gave moments to 7 of 18 that have no magnetic order, and made weak magnets' moments several times too large. Its competing phases and elements may have used any of our builds. Put on one zero, their energies agreed within 0.13 meV per atom in nine of ten, but about one magnetic run in fifty ended in another state."}, "notes": ["A crystal with this formula and space group has been made, but this one began from another, predicted structure, and needn't have the same arrangement of atoms."], "caution": "Some of these results are doubtful; see the notes after them.", "values": {"magnetic_order": "none", "kind_of_order_is_decided_in_this_method": true, "net_moment_μB_per_formula_unit": 0.0}, "structure": {"cell": {"a": 5.165, "c": 6.563}, "sites": [["La", "2c", "1/3", "2/3", 0.25], ["Zn", "2d", "1/3", "2/3", 0.75], ["In", "2a", 0, 0, 0]], "relaxed_in": "r²SCAN", "starting_structure": "a calculated one from the Alexandria database"}, "ground_state": {"method": "r²SCAN", "program": "dft", "energy_above_hull_meV_per_atom": 96}, "notes_on_the_results": {"notes": ["The crystal lies 96 meV per atom above another structure of this formula, one from our own calculations in space group P6_3mc.", "No lower state came from starting with parallel spins."]}}